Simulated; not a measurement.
{"formula": "SrSn3Te4", "space_group": "P4/mmm", "property": "electric field gradients and quadrupole couplings", "method": {"name": "r²SCAN+rVV10", "program": "dft", "known_error": "In our tests on 74 crystals, 83 quadrupole couplings of various elements lay typically 10% from the measured ones, and within 25% four times in five, though small ones can be far off."}, "notes": ["The gradients are for atoms at rest. Vzz is the tensor's principal value of largest size. A coupling is the size of eQVzz/h, for the isotope's tabulated quadrupole moment Q (Stone, IAEA, INDC(NDS)-0833, 2021). A site's number counts its element's sites in the structure's order.", "Spin–orbit coupling is left out, which can move the gradients at and beside Sn and Te. In our tests it moved some heavy elements' by next to nothing, and Bi's in Bi₂Se₃ by over half.", "The remaining notes are on the crystal's structure and ground state.", "The ground state's two gaps alone don't show whether spin–orbit coupling has inverted the bands.", "With spin–orbit coupling a gap in r²SCAN+rVV10 is usually too narrow, unless the bands are inverted, so it needn't be nearer the real one than the gap without."], "caution": "The crystal's structure or ground state is in some doubt; see the notes after the results.", "values": {"sites": {"Sr": {"Vzz_1e21_V_per_m2": 2.99, "asymmetry": 0.0, "Vzz_axis": "along c (towards a neighbouring Te)", "isotope": "87Sr", "quadrupole_coupling_size_MHz": 22.0, "highest_NQR_line_MHz": 3.67}, "Sn1": {"Vzz_1e21_V_per_m2": 0.92, "asymmetry": 0.0}, "Sn2": {"Vzz_1e21_V_per_m2": 0.92, "asymmetry": 0.0}, "Te1": {"Vzz_1e21_V_per_m2": 30.2, "asymmetry": 0.0}, "Te2": {"Vzz_1e21_V_per_m2": -1.13, "asymmetry": 0.0}, "Te3": {"Vzz_1e21_V_per_m2": -16.3, "asymmetry": 0.0}}}, "structure": {"cell": {"a": 4.54, "c": 12.906}, "sites": [["Sr", "1a", 0, 0, 0], ["Sn", "1b", 0, 0, 0.5], ["Sn", "2h", 0.5, 0.5, 0.2534], ["Te", "1c", 0.5, 0.5, 0], ["Te", "1d", 0.5, 0.5, 0.5], ["Te", "2g", 0, 0, 0.2566]], "relaxed_in": "r²SCAN+rVV10", "starting_structure": "a calculated one, made by putting other elements into a structure from the Materials Project or the Crystallography Open Database and relaxing it with the learned potential PET-OMat"}, "ground_state": {"method": "r²SCAN+rVV10", "program": "dft", "energy_above_hull_meV_per_atom": 28, "magnetic_order": "none"}, "notes_on_the_results": {"notes": ["The remaining notes are on the crystal's structure and ground state.", "In r²SCAN+rVV10, a gap as narrow as this crystal's is often half the real one, or less."]}, "run_times": {"this_property": ["r²SCAN+rVV10 single point with electric field gradients (8 atoms, 128 k-points): 14 s on 4 vCPUs (AMD EPYC)."]}}